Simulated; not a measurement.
{"formula": "MgCr2O4", "space_group": "Cmcm", "property": "electric field gradients and quadrupole couplings", "method": {"name": "r²SCAN+U (U = 1 eV on Cr)", "program": "dft", "known_error": "In our tests on 74 crystals, none a known magnet or with a U, 83 quadrupole couplings lay typically 10% from the measured ones, but small ones can be far off, and in four salts with nearly degenerate d orbitals Fe's Mössbauer splittings were mostly 1.6 to 3 times too large."}, "notes": ["The gradients are for atoms at rest. Vzz is the tensor's principal value of largest size. A coupling is the size of eQVzz/h, for the isotope's tabulated quadrupole moment Q (Stone, IAEA, INDC(NDS)-0833, 2021). A site's number counts its element's sites in the structure's order.", "The gradients are those of the magnetic state, whose order, uneven filling of the orbitals or slight distortion can give a site a gradient or an asymmetry that the structure's symmetry forbids. Where it makes a site's atoms differ, the largest is given. An NQR line leaves out the hyperfine field of that order, which would split it.", "The remaining notes are on the crystal's structure and ground state.", "A real form can lie above another if it is made at high pressure or temperature. DFT can also misrank two forms, as r²SCAN puts rutile above anatase, and hcp Co above bcc.", "In our tests on oxides, the gap in r²SCAN with a U missed measured ones by 0.5 eV on average, and was about as often too wide as too narrow.", "r²SCAN+U can choose the wrong magnetic order, or give one to a crystal that really has none."], "caution": "The crystal's structure or ground state is in some doubt; see the notes after the results.", "values": {"sites": {"Mg": {"Vzz_1e21_V_per_m2": 2.33, "asymmetry": 0.31, "Vzz_axis": "along c", "isotope": "25Mg", "quadrupole_coupling_size_MHz": 11.2, "highest_NQR_line_MHz": 3.3}, "Cr": {"Vzz_1e21_V_per_m2": -3.57, "asymmetry": 0.09, "isotope": "53Cr", "quadrupole_coupling_size_MHz": 13.0, "highest_NQR_line_MHz": 6.48}, "O1": {"Vzz_1e21_V_per_m2": -7.47, "asymmetry": 0.01, "isotope": "17O", "quadrupole_coupling_size_MHz": 4.62, "highest_NQR_line_MHz": 1.39}, "O2": {"Vzz_1e21_V_per_m2": -5.45, "asymmetry": 0.75, "isotope": "17O", "quadrupole_coupling_size_MHz": 3.37, "highest_NQR_line_MHz": 0.929}, "O3": {"Vzz_1e21_V_per_m2": -2.37, "asymmetry": 0.56, "isotope": "17O", "quadrupole_coupling_size_MHz": 1.47, "highest_NQR_line_MHz": 0.418}}}, "structure": {"cell": {"a": 2.839, "b": 9.535, "c": 9.691}, "sites": [["Mg", "4c", 0, 0.1121, 0.25], ["Cr", "8f", 0, 0.367, 0.0719], ["O", "4a", 0, 0, 0], ["O", "4c", 0, 0.4617, 0.25], ["O", "8f", 0, 0.2718, 0.6142]], "relaxed_in": "r²SCAN+U (U = 1 eV on Cr)", "starting_structure": "a calculated one from the Materials Project"}, "ground_state": {"method": "r²SCAN+U", "program": "dft", "energy_above_hull_meV_per_atom": 97, "magnetic_order": "antiferromagnetic"}, "notes_on_the_results": {"notes": ["The remaining notes are on the crystal's structure and ground state.", "The crystal lies 97 meV per atom above another structure of this formula, a measured one (COD 1543900) in space group Fd-3m.", "In rougher runs, whose k-points may differ, another magnetic order has nearly the lowest one's energy, and a gap in r²SCAN+U that is about 0.4 eV narrower."]}, "run_times": {"this_property": ["r²SCAN+U single point with electric field gradients (28 atoms, 160 k-points, spin-polarised): 43 s on 16 vCPUs (AMD EPYC)."]}}